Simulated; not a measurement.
{"formula": "CdZn3Te4", "space_group": "P-43m", "property": "point defect", "of": {"defect": "Al on Zn's site"}, "method": {"name": "r²SCAN+rVV10 supercell at one k-point, searched from several starting structures in PBEsol, corrected for its size, and set against HSE06's band edges", "program": "VASP 6.6.1, with our DFT code for the band edges and the permittivity, and pydefect 0.10.1 for the correction", "known_error": "Twenty donors' levels were 0.15 eV from measured ones on average, but the seven deeper than 0.1 eV were 0.4 off and the worst 1.4; formation energies were 0.5 eV off for Schottky and Frenkel pairs, nearly all in halides, and a like calculation of neutral oxygen vacancies was 0.8 eV off."}, "notes": ["Charges from +1 to −3 were calculated, in a supercell of 48 atoms whose images lie 10.7 Å apart. There, at one mean-value k-point, away from Γ, VASP relaxed 15 defect structures with PBEsol, and then, with r²SCAN+rVV10, the best at each charge that the defect held. A relaxation stops, often at its first step in the second functional, once it is predicted to gain under 4 meV more in the first or 8 meV in the second, and that gain is counted. One that runs out of steps may have up to 50 meV left. The size correction (after Kumagai and Oba) uses a static permittivity of 10.5.", "A DX centre isn't ruled out, since the search has missed that deep state of charge −1 in other such donors. Only the nearest neighbours are listed, so longer bonds may be left out.", "The remaining notes are on the crystal's structure and ground state.", "The gap in r²SCAN+rVV10 is typically 20 to 30% too narrow, by our tests.", "With spin–orbit coupling a gap in r²SCAN+rVV10 is usually too narrow, so it needn't be nearer the real one than the gap without."], "caution": "Some of these results are doubtful; see the notes after them.", "values": {"host_band_gap_eV": 2.04, "stable_charges": [1, 0], "transition_levels": [{"charges": "+1/0", "above_valence_band_eV": 2.02, "below_conduction_band_eV": 0.02, "kind": "shallow donor"}], "formation_energy_with_fermi_level_at_valence_band_top_eV": {"+1": -0.86, "0": 1.16, "-1": 3.58}, "formation_energy_with_fermi_level_in_mid_gap_eV": 0.16, "growth_for_these_energies": {"favours_the_defect": "most", "chemical_potentials_from_elements_at_0_K_eV": {"Al": 0.0, "Zn": -0.12}, "in_equilibrium_with": ["the phases into which the crystal would decompose, in its place", "elemental Al", "solid CdAl₂Te₄ from the Materials Project"]}}, "structure": {"cell": {"a": 6.192}, "sites": [["Cd", "1a", 0, 0, 0], ["Zn", "3c", 0, 0.5, 0.5], ["Te", "4e", 0.2598, 0.2598, 0.2598]], "relaxed_in": "r²SCAN+rVV10", "starting_structure": "an ordered model of a disordered alloy, made by putting other elements into a structure from the Materials Project or the Crystallography Open Database and relaxing it with the learned potential PET-OMat"}, "ground_state": {"method": "r²SCAN+rVV10", "program": "our DFT code", "energy_above_hull_meV_per_atom": 11, "magnetic_order": "none"}, "notes_on_the_results": {"notes": ["Aligned by the mean electrostatic potential, HSE06's valence-band top lies 0.25 eV below r²SCAN+rVV10's, and its conduction-band bottom 0.23 eV above r²SCAN+rVV10's, whose gap is 1.57 eV with the supercell's settings. These values leave out spin–orbit coupling, which narrows the ground state's gap by 0.27 eV. Unless it is said below, a deep level stays put while those edges move, so its depth changes by that edge's shift.", "The level (+1/0) is shallow: no deeper state of its electron was found by a search that began in PBEsol, and a hydrogen-like model with a calculated band mass of 0.13 free-electron masses binds it by roughly 0.016 eV. No negative state was found to be stable in the gap (though the crossing (+1/−1) lies only 0.18 eV inside the conduction band).", "At a charge of +1, it has 4 Te at 2.66 Å, where Zn had 4 Te at 2.65 Å.", "At a charge of −1 it or the atoms near it can rearrange, but the best such structure that was found misses being stable by 0.38 eV where it comes nearest: it has 3 Te at 2.79 to 2.89 Å, 2 Zn at 2.98 to 3.08 Å and 1 Cd at 3.01 Å, where Zn had 4 Te at 2.65 Å, and lies 1.9 Å off the site.", "These energies put the crystal 11 meV per atom above its competing phases of other formulas, which is within the functional's error, so it is taken as level with them, which narrows the chemical potentials' range or fixes them.", "With the Fermi level at the valence-band top, the formation energy is 6.00 eV at a charge of −2 and 8.12 eV at −3. By these runs those charges are never stable, and in a larger cell the defect may not keep them.", "With the Fermi level less than 0.86 eV above the valence-band top its energy is below zero, so it would form until it had pushed the Fermi level back."]}, "run_times": {"this_property": ["Our DFT code, r²SCAN single point, 2 runs (8 atoms): 6 s (54 k-points) and 10 s (256 k-points) on 4 vCPUs (AMD EPYC).", "Our DFT code, r²SCAN single point with band energies, 3 runs (8 atoms): from 6 s (5×5×5 k-mesh, bands at 4 k-points) to 10 s (54 k-points, bands at 19 k-points) on 4 vCPUs (AMD EPYC), summing to 25 s.", "Our DFT code, HSE06 single point with band energies (8 atoms, 54 k-points, bands at 1 k-point): 18 s on 16 vCPUs (AMD EPYC).", "Our DFT code, r²SCAN DFPT Γ-point phonons, permittivity and Born charges with their ground state (8 atoms, 54 k-points, 6×6×6 k-mesh for the density and further k-points of its own for the field's response): 75 s on 4 vCPUs (AMD EPYC).", "pydefect, finite-size charge corrections, 21 runs: 2 s each on 4 vCPUs, summing to 42 s.", "Its runs, timed or not, include those on the perfect crystal, and any on an element, but not those behind its hull of competing phases."]}}